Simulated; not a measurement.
{"formula": "WCr2Ni9", "space_group": "P4/mmm", "property": "orbital make-up of the electronic states", "method": {"name": "r²SCAN, with Löwdin's projections of the states", "program": "our DFT code", "known_error": "In our tests on 61 crystals, our DFT code and VASP agreed within 0.05 eV on a centre and 1 point on a share nine times in ten, but another choice of orbitals often changes a share by 10 to 60% of itself, and typically moves a centre by 0.1 eV, or by 0.3 for an early metal's d and 0.7 for a metal's p."}, "notes": ["Our DFT code projects the states on free atoms' orbitals, made orthogonal by Löwdin's method, and our own script averages over energy, so counts and shares are approximate.", "A shell's centre is the mean energy of the middle 80% of its filled states, over all its element's atoms, and its marks are the means around their 10% and 90% points. Its count includes its share of the bonds, so a formally empty shell has one too.", "Energies are from the Fermi level, and states are counted down to −12 eV, or −17 for W 5d and Cr 3d. A shell may have gaps between its marks, so its centre is a mean and needn't be a level. Weight in a distant band can pull a mark far out, and the centre too.", "Densities of states are of both spins, and are converged to about 5%, except beside narrow peaks and in dips. Those at the Fermi level are averaged over about 0.1 eV, so beside a steep edge they take in its tail.", "The rest of the states lies in shells that aren't named, such as most elements' outer s, or in no orbital, as between the atoms. Most metals' empty p shells aren't projected on, so their neighbours' counts and shares take in part of that weight.", "These states are calculated without spin–orbit coupling, which would split W 5d.", "The remaining notes are on the crystal's structure and ground state.", "r²SCAN puts the magnetic metals Cr, Fe and Co too low in energy beside many of their compounds, so one that has been made can seem unstable, most of all where that element is among its competing phases.", "r²SCAN can give a metal moments that are too large, or that the real one lacks, and can choose the wrong order."], "structure": {"cell": {"a": 3.569, "c": 10.645}, "sites": [["W", "1a", 0, 0, 0], ["Cr", "2g", 0, 0, 0.34], ["Ni", "1c", 0.5, 0.5, 0], ["Ni", "2e", 0, 0.5, 0.5], ["Ni", "2h", 0.5, 0.5, 0.3322], ["Ni", "4i", 0, 0.5, 0.1651]], "relaxed_in": "r²SCAN", "starting_structure": "a calculated one from the Alexandria database"}, "values": {"filled_shells": {"W 5d": {"electrons_per_atom": 5.1, "centre_eV": -4.13, "lower_mark_eV": -5.9, "upper_mark_eV": -1.4}, "Cr 3d": {"electrons_per_atom": 5.1, "centre_eV": -2.25, "lower_mark_eV": -4.6, "upper_mark_eV": -0.4}, "Ni 3d": {"electrons_per_atom": 8.8, "centre_eV": -2.34, "lower_mark_eV": -4.2, "upper_mark_eV": -0.8}}, "states_at_the_fermi_level_per_eV_per_atom": 0.82, "mean_states_per_eV_per_atom_in_ranges_from_the_fermi_level": {"−1.5 to 0 eV": 1.42, "−0.3 to 0 eV": 0.72, "0 to 0.3 eV": 0.82, "0 to 1.5 eV": 0.79}, "shares_at_the_fermi_level_percent": {"Ni 3d": 56, "Cr 3d": 26, "W 5d": 10, "the rest": 7}, "states_at_the_fermi_level_per_eV_per_atom_of_its_element": {"W 5d": 0.99, "Cr 3d": 1.29, "Ni 3d": 0.62}}, "ground_state": {"method": "r²SCAN", "program": "our DFT code", "energy_above_hull_meV_per_atom": 40, "magnetic_order": "ferromagnetic"}, "notes_on_the_results": {"notes": ["Within 1.5 eV of the Fermi level the density of states, per eV and atom and averaged over about 0.1 eV, is highest (2.29) at the lower end of that range. Within 1.5 eV of the Fermi level it is lowest (0.49) at +1.30 eV."]}, "run_times": {"this_property": ["Our DFT code, r²SCAN single point with density of states (12 atoms, 400 k-points, 2,268-point k-mesh for the density of states, spin-polarised): 43 s on 16 vCPUs (AMD EPYC)."]}}